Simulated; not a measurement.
{"formula": "NbCoIr2", "space_group": "Amm2", "property": "plasma frequency and Fermi velocity", "method": {"name": "r²SCAN", "program": "The DFT code and BoltzTraP2 26.3.1", "known_error": "In our tests on 28 metals, its plasma frequencies missed the measured ones by 13% in the median and were mostly too high, most of all in the magnets Fe and FeSn, at 1.7 and 2.6 times the measured."}, "notes": ["BoltzTraP2 interpolated the bands from 5007 irreducible k-points. The sums over the Fermi surface are at 300 K, without spin–orbit coupling, averaged over magnetic domains. The plasma frequency is Drude's, unscreened. All electrons are taken to have one mean free path λ, which isn't calculated. Correlations that make electrons heavier are left out.", "These are the figures of the magnetic order that is given, and can change much with that order.", "The remaining notes are on the crystal's structure and ground state.", "r²SCAN puts the magnetic metals Cr, Fe and Co too low in energy beside many of their compounds, so one that has been made can seem unstable, most of all where that element is among its competing phases.", "r²SCAN can give a metal moments that are too large, or that the real one lacks, and can choose the wrong order."], "values": {"plasma_frequency_eV": 3.27, "rms_fermi_velocity_1e5_m_per_s": 3.76, "resistivity_times_mean_free_path_1e-16_ohm_m2": 19.1, "lowest_plasma_frequency_eV": 3.13, "highest_plasma_frequency_eV": 3.49, "resistivity_times_mean_free_path_along_best_axis_1e-16_ohm_m2": 15.8, "resistivity_times_mean_free_path_along_worst_axis_1e-16_ohm_m2": 21.5}, "structure": {"cell": {"a": 4.37, "b": 5.495, "c": 9.427}, "sites": [["Nb", "2a", 0, 0, 0], ["Nb", "2b", 0.5, 0, 0.3296], ["Co", "4d", 0, 0.2449, 0.7488], ["Ir", "2a", 0, 0, 0.5014], ["Ir", "2b", 0.5, 0, 0.8283], ["Ir", "4e", 0.5, 0.2461, 0.5875]], "relaxed_in": "r²SCAN", "starting_structure": "a calculated one from the Open Quantum Materials Database"}, "ground_state": {"method": "r²SCAN", "program": "dft", "energy_above_hull_meV_per_atom": 10, "magnetic_order": "antiferromagnetic"}, "notes_on_the_results": {"notes": ["The plasma frequency is 3.49 eV along c, 3.17 along b and 3.13 along a, with a root mean square of 3.27. On their own k-mesh, these sums have 0.41 states per eV and atom at the Fermi level.", "The resistivity times λ is 15.8 × 10⁻¹⁶ Ω m² along c, 21.1 along a and 21.5 along b, with a harmonic mean of 19.1."]}, "run_times": {"this_property": ["r²SCAN single point with band energies, 26 runs (16 atoms, 392 k-points, spin-polarised): from 84 s (bands at 99 k-points) to 4.7 min (bands at 385 k-points) on 16 vCPUs (Intel Xeon), summing to 81 min.", "BoltzTraP2, band interpolation and Boltzmann transport, 4 runs (16 atoms, 16 bands): from 6 s (99 irreducible k-points) to 27 s (1,853 irreducible k-points) on 4 vCPUs (AMD EPYC), summing to 49 s.", "BoltzTraP2, band interpolation and Boltzmann transport (16 atoms, 16 bands, 5,007 irreducible k-points): 68 s on 32 vCPUs (AMD EPYC).", "Together these used 22 vCPU-hours."]}}